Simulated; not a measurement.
{"formula": "SrV10O15", "space_group": "Cmce", "property": "lattice thermal conductivity", "of": {"temperature_K": 300}, "method": {"name": "the phonons' Boltzmann equation with three-phonon, four-phonon and isotope scattering but none by spins, and wave-like tunnelling between branches, on forces from r²SCAN+U", "program": "The DFT code, phono3py 4.13 and FourPhonon 1.3, with our own scripts for the force constants", "known_error": "Our test against measurement left out runs that failed such a check."}, "notes": ["Wavevectors q are in the reciprocal axes of the conventional cell.", "The remaining notes are on the crystal's structure and ground state.", "In our tests on oxides, the gap in r²SCAN with a U missed measured ones by 0.5 eV on average, and was about as often too wide as too narrow.", "r²SCAN+U can choose the wrong magnetic order, or give one to a crystal that really has none."], "caution": "Some of these results are doubtful; see the notes after them.", "structure": {"cell": {"a": 11.558, "b": 10.162, "c": 9.466}, "sites": [["Sr", "4a", 0, 0, 0], ["V", "8f", 0, 0.1785, 0.3693], ["V", "16g", 0.1246, 0.0853, 0.6432], ["V", "16g", 0.2444, 0.1661, 0.1179], ["O", "4b", 0.5, 0, 0], ["O", "8d", 0.2588, 0, 0], ["O", "8e", 0.25, 0.3226, 0.25], ["O", "8f", 0, 0.1523, 0.7609], ["O", "16g", 0.122, 0.2612, 0.0048], ["O", "16g", 0.1252, 0.0875, 0.2561]], "relaxed_in": "r²SCAN+U (U = 1 eV on V)", "starting_structure": "a measured one from the Crystallography Open Database"}, "values": {"conductivity_W_per_m_K": null}, "ground_state": {"method": "r²SCAN+U", "program": "dft", "energy_above_hull_meV_per_atom": 0, "magnetic_order": "antiferromagnetic", "kind_of_order_is_decided_in_this_method": false}, "notes_on_the_results": {"notes": ["The conductivity isn't settled, since the fitted force constants miss the cubic forces by 32.1%, where the limit is 25%. That is a failure of the fit, which in a magnet or a metal can come of the electrons changing their state as the atoms move.", "The solution itself came to 3.67 W/(m K), as a mean over directions. That and the figures below may be far off, and count as no values. The force constants were fitted to the forces in 36 randomly displaced supercells, with Born charges found by perturbation theory with PBEsol+U, on the crystal as relaxed in that, with a U of 2.4 eV on V.", "By direction, the solution came to 3.34 W/(m K) along a, 3.24 along b and 4.42 along c.", "The forces are those of the antiferromagnetic state that was calculated, at 0 K. Its spins or orbitals then have less symmetry than the crystal, so the fit averages the force constants over their domains, and misses the harmonic forces by 1.6%. Heat that the spins carry is left out, and so is their scattering of phonons. That scattering would lower the lattice's part, above all where the spins are disordered. In our test at 300 K, MnF₂, MnO and MnTe, and NiO and Fe₂O₃ with a U, came out at 0.7 to 1.4 times their measured conductivities, but Cr₂O₃ at 3.4 times.", "The heat capacity is 2.94 MJ/(m³ K). In displacements as large as classical thermal motion's, the cubic forces are 16% of the harmonic ones. The strongest bonds set that figure, which says little of a loosely held atom. Over all the modes, most of which carry little heat, the phonons' widths are on average 1.2% of their frequencies. Four-phonon collisions make 6% of the scattering of those that carry the heat.", "Half of the heat is carried by phonons below 104 cm⁻¹, and nine tenths below 256, in a spectrum that reaches 662. Half is carried by free paths of over 11 nm, in modes that hold 1.4% of the heat capacity. Half is carried by phonons that are faster than 2.6 km/s, and half by those that live longer than 4.4 ps. These medians follow whichever modes still carry the heat, so more scattering can raise them.", "By frequency, in steps of 50 cm⁻¹ from zero, the shares of the heat are 22, 24, 24, 12, 7, 5 and 2%, with 4% above 350. By branch, counted from the lowest at each wavevector, the first 6 carry 8, 11, 2, 3, 6 and 4%, and the other 150 together 66%.", "These are the 8 modes with the largest shares of the heat on this mesh of 90 wavevectors, each with its number of equivalent wavevectors, its frequency, speed and lifetime, and their joint share: branch 2 at q = (0, 0, 1/5), ×2, 31 cm⁻¹, 4.1 km/s, 38 ps, 4.3%; branch 1 at q = (0, 1/3, 0), ×2, 40 cm⁻¹, 3.1 km/s, 32 ps, 3.9%; branch 9 at q = (0, 1/3, 1/5), ×4, 104 cm⁻¹, 5.8 km/s, 4.4 ps, 2.9%; branch 2 at q = (1/3, 0, 0), ×2, 40 cm⁻¹, 3.5 km/s, 21 ps, 2.8%; branch 7 at q = (1/3, 0, 0), ×2, 79 cm⁻¹, 5.5 km/s, 8.5 ps, 2.8%; branch 1 at q = (0, 0, 1/5), ×2, 29 cm⁻¹, 3.6 km/s, 28 ps, 2.5%; branch 4 at q = (0, 0, 1/5), ×2, 49 cm⁻¹, 4.8 km/s, 15 ps, 2.4%; branch 5 at q = (1/3, 1/3, 1/5), ×8, 61 cm⁻¹, 2.8 km/s, 8.5 ps, 2.1%. The modes nearest Γ also stand for the longer waves that the mesh misses, so their shares, and those of the lowest frequencies, depend on the mesh.", "It would be 9% higher without four-phonon scattering, the same with one isotope of each element, and the same by relaxation times. Tunnelling between modes gives 17% of it, or 0.62 W/(m K), which is left out of the shares of the heat above. Our own correction for the longest sound waves, which phono3py's mesh samples poorly, gives 10% of the conductivity. In grains of 100 nm, whose walls scatter every phonon, it is 3.07 W/(m K), or 84% as much. That includes 0.63 W/(m K) of tunnelling, which was calculated again with the walls' scattering added to the modes' widths. Of the heat in those grains, tunnelling aside, half is carried below 123 cm⁻¹ and nine tenths below 274, and the lowest three branches carry 14%. With tunnelling, the conductivity within such a grain is 2.84 W/(m K) along a, 2.72 along b and 3.65 along c. Tunnelling isn't calculated again for the mean values without four-phonon scattering and with one isotope of each element, but is held at 0.62 W/(m K).", "By the fitted force constants, the lowest optical mode at Γ is 39 cm⁻¹, with 93% of its kinetic energy on Sr; and the lowest mode of the waves that double the cell, at the zone-boundary point q = (1, 0, 0), is 40 cm⁻¹, with 98% of its kinetic energy on Sr. Under 40 cm⁻¹ the fit can be off by tens of cm⁻¹, and can hide a weak instability. A mode can be low because its atoms are heavy, so these shares needn't show which atom is held most loosely.", "A separate calculation of its harmonic spectrum, by frozen waves, found no imaginary mode at its own wavevectors.", "The remaining notes are on the crystal's structure and ground state.", "The magnetic order is undecided, since the lowest states are too close to rank with confidence.", "In its magnetic order, a distortion strains the crystal by up to 0.3% and shifts atoms by up to 0.02 Å, which is averaged out in the structure that is given."]}, "run_times": {"this_property": ["Drawing of randomly displaced supercells: 6 s on 4 vCPUs (AMD EPYC).", "r²SCAN+U single point, 39 runs (spin-polarised): from 3.5 min (156 atoms, 4 k-points) to 53 min (260 atoms, 2×2×2 k-mesh) on 16 vCPUs, summing to 8.4 h.", "r²SCAN+U single point (260 atoms, 6 k-points, spin-polarised): 29 min on 32 vCPUs (AMD EPYC).", "PBEsol+U single point, 4 runs (52 atoms, spin-polarised): from 21 s (16 k-points) to 2.0 min (96 k-points) on 16 vCPUs (AMD EPYC), summing to 4.2 min.", "PBEsol+U search for the lowest filling of the orbitals (52 atoms, 6 k-points, spin-polarised, light settings): 3.4 min on 16 vCPUs (AMD EPYC).", "PBEsol+U relaxation (52 atoms, 36 k-points, spin-polarised, 7 steps): 2.1 min on 16 vCPUs (AMD EPYC).", "PBEsol+U single point with band energies, 2 runs (52 atoms, 72 k-points, spin-polarised): 2.0 min (bands at 30 k-points) and 4.1 min (bands at 96 k-points) on 16 vCPUs (AMD EPYC).", "PBEsol+U DFPT permittivity and Born charges with their ground state (52 atoms, 48 k-points, further k-points of its own for the field's response, spin-polarised): 11 min on 16 vCPUs (AMD EPYC).", "phono3py and FourPhonon, phonon Boltzmann transport with three-phonon scattering and randomly sampled four-phonon processes, after a fit of force constants to given forces (52 atoms, 90 three-phonon q-points): 15 min on 16 vCPUs (AMD EPYC).", "Together these used 160 vCPU-hours."]}}